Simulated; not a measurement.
{"formula": "Cu2InGaS4", "space_group": "I-42m", "property": "Bader charges", "method": {"name": "r²SCAN, with Bader's analysis of the density", "program": "our DFT code", "known_error": "In our tests on over 100 crystals, our DFT code's and VASP's mean charges of an element differed by 0.01 e in the median, and by about 0.3 e at most, in perchlorates, where our DFT code's match a calculation with all the electrons."}, "notes": ["A Bader charge is not an oxidation state: in a salt it's usually smaller, and in an alloy it also counts how the atoms share the space.", "Our own script averages the atoms' charges, and gives any maximum of the density on a bond between two like atoms of a non-metal or metalloid to those atoms.", "The remaining notes are on the crystal's structure and ground state.", "r²SCAN puts Cu's and Ag's filled d levels too high, so such a compound's gap is typically 0.6 to 1.1 eV too narrow, and can close."], "values": {"mean_charges_e": {"Cu": 0.52, "In": 1.33, "Ga": 1.29, "S": -0.92}, "mean_basin_volumes_Å3": {"Cu": 13.9, "In": 18.5, "Ga": 12.7, "S": 24.9}}, "structure": {"cell": {"a": 5.427, "c": 10.775}, "sites": [["Cu", "4d", 0, 0.5, 0.25], ["In", "2a", 0, 0, 0], ["Ga", "2b", 0, 0, 0.5], ["S", "8i", 0.2346, 0.2346, 0.3672]], "relaxed_in": "r²SCAN", "starting_structure": "a calculated one from the Alexandria database"}, "ground_state": {"method": "r²SCAN", "program": "our DFT code", "energy_above_hull_meV_per_atom": 3, "magnetic_order": "none"}, "run_times": {"this_property": ["Our DFT code, r²SCAN single point with Bader charges (8 atoms, 245 k-points): 17 s on 4 vCPUs (Intel Xeon)."]}}